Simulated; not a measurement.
{"material": "amorphous La₂Hf₂O₇", "defect": "Ce in place of Hf", "method": "These results are calculated by density functional theory, in the hybrid HSE06 unless a key names another functional. The film is modelled by 6 periodic cells, with no surface, which were chosen from 8 for a low energy and a wide gap. First the learned potential PET-MAD-S 1.6 quenched them from the melt at about 80 K/ps, with springs to keep hot anions from pairing. r²SCAN then aged each by keeping whichever of over 100 local disturbances lowered it, and r²SCAN+rVV10 relaxed it to zero stress. Plain r²SCAN then relaxed its atoms once more. Each site is a random Hf atom of a cell. The film only relaxes about the defect, and isn't melted or annealed with it, so an impurity that was there during growth may be bonded otherwise. Our plane-wave PAW DFT code relaxed each charge at fixed volume and spin, first in r²SCAN (500 eV) from distorted starts and from the neighbouring charges' structures, and then in HSE06 (450 eV) from the best of those, at Γ. Spin–orbit coupling and zero-point motion are left out. Charged cells have Kumagai and Oba's correction, and vertical levels that of Gake et al., both in our own code, with the film's dielectric constants from perturbation theory in r²SCAN, at Γ in one to three of its cells.", "known_error": "In our tests, mostly on vacancies, H and main-group guests in oxides and nitrides, a site's thermodynamic level in HSE06 moved by 0.05 eV in VASP at the same structures (root mean square), by 0.2 in a cell four times as large, and by 0.2 with 60% more starts, which moved a mean of six sites by 0.1. Most hardly moved, and a few by 1 eV or more. Those starts moved HSE06's vertical levels by 0.4 eV, and formation energies in both HSE06 and r²SCAN by 0.2, apart from two sites in Si₃N₄. Where we compared them, HSE06's gaps of such cells lay from about 1.5 eV under measured ones (SiO₂ and AlN) to about 1 over (Nb₂O₅), so whether a level near an edge is in a real film's gap isn't settled.", "check_against_measurements": "In HSE06, eleven vertical levels in amorphous oxides were 0.9 eV from measured absorption, photoemission and detrapping energies (root mean square), which misses our bar of 0.6, though an absorption also has the attraction that these leave out. The error in a change was 1.2 eV, against 2.1 for predicting none. HSE06's thermodynamic levels in two silicate glasses failed against redox potentials in melts: under 80% of pairs were in order, and changes were worse than predicting none. A melt compensates each charge and these cells don't, and the errors follow the defect's charge, by about 1 eV for each unit.", "definitions": "A level is the Fermi level at which two relaxed charges are equal in energy, whatever barrier lies between them. A vertical level keeps the atoms of its first charge, and has no attraction between electron and hole. Each method's edges are its own highest filled and lowest empty levels of the same cell with nothing added. They can be tail states, and they and the film's own traps can lie on the miscoordinated atoms that a fast quench leaves. U is the level at which a charge gains an electron less that at which it loses one. It is given only at sites where every carrier is on or beside the defect, and the spin on the Ce changes in both steps with no bond between anions made or broken, so its mean needn't be the difference of the mean levels. A carrier counts as spread if under about half of it lies in a sphere of 15 atoms' volume. So small a cell can't hold a shallow, hydrogen-like state. A state with no unpaired electron is spin-restricted. Each method has its own state of each charge, which is the lowest that it found, except that one with a spread carrier has to be 0.7 eV lower to count, and one with a carrier trapped elsewhere 0.5 eV. Charges that weren't tried can be lower, as the film itself can trap further carriers. A bond is any contact within 0.45 Å of the covalent radii's sum that no third atom bridges at over 80°. Formation energies have the Fermi level at the method's own valence edge, and exchange atoms with fcc Ce and hcp Hf. They leave out what the glass itself gained, where undoing the defect shows a gain. If the Ce held all the change, its formal valence would be the charge plus 4. An atom's spin or share is that in its Voronoi cell.", "charges_tried": ["+1", "0", "−1"], "site": "6 of 6", "place_angstrom": [0.61, 10.91, 2.6], "bonds_of_the_Hf_that_was_there_in_r2scan": "O at 1.92, O at 1.96, O at 2.02, O at 2.09, O at 2.12 Å", "the_host_cells_atoms_by_number_of_bonds_in_r2scan": {"Hf": {"5": 4, "6": 14, "7": 2}, "La": {"6": 4, "7": 9, "8": 5, "9": 2}, "O": {"2": 1, "3": 21, "4": 42, "5": 6}}, "structure_before_relaxing_made_from_the_r2scan_host": {"lattice_angstrom": [[11.973, 0.012, -0.016], [0.012, 11.508, 0.212], [-0.016, 0.212, 11.864]], "positions_angstrom": {"Hf1": [10.9, 8.78, 0.99], "Hf2": [3.92, 0.86, 1.84], "Hf3": [9.45, 5.46, 1.8], "Hf4": [9.27, 10.2, 3.89], "Hf5": [8.65, 1.18, 5.83], "Hf6": [4.25, 6.59, 11.87], "Hf7": [7.17, 8.14, 1.82], "Hf8": [6.09, 4.37, 1.38], "Hf9": [9.15, 7.22, 5.05], "Hf10": [11.03, 8.84, 9.64], "Hf11": [0.16, 7.12, 3.67], "Hf12": [4.72, 2.57, 11.09], "Hf13": [8.32, 10.14, 11.08], "Hf14": [2.32, 0.95, 8.49], "Hf15": [7.51, 0.7, 1.78], "Hf16": [5.43, 7.11, 8.13], "Hf17": [0.5, 5.85, 0.44], "Hf18": [10.63, 4.83, 9.7], "Hf19": [2.55, 6.43, 5.72], "La20": [7.87, 6.75, 10.68], "La21": [3.52, 3.91, 7.59], "La22": [8.17, 9.4, 7.57], "La23": [10.73, 2.1, 3.0], "La24": [4.81, 10.02, 10.86], "La25": [6.11, 0.85, 8.06], "La26": [2.03, 1.14, 5.18], "La27": [2.38, 4.13, 2.82], "La28": [5.77, 9.95, 4.69], "La29": [3.11, 8.36, 2.64], "La30": [7.88, 4.62, 7.47], "La31": [3.19, 9.53, 7.08], "La32": [0.95, 2.59, 11.42], "La33": [10.92, 1.36, 8.3], "La34": [1.48, 6.65, 9.14], "La35": [11.65, 9.63, 6.37], "La36": [8.36, 2.73, 11.12], "La37": [5.54, 2.18, 4.71], "La38": [11.76, 4.17, 5.85], "La39": [5.72, 6.07, 4.36], "O40": [1.28, 5.56, 4.44], "O41": [7.33, 2.75, 6.08], "O42": [3.36, 7.13, 7.6], "O43": [3.71, 10.76, 5.29], "O44": [0.57, 4.78, 10.4], "O45": [0.65, 4.05, 1.26], "O46": [6.18, 4.0, 3.33], "O47": [9.81, 8.0, 6.74], "O48": [10.39, 4.13, 7.82], "O49": [10.37, 5.54, 11.78], "O50": [1.6, 6.52, 2.13], "O51": [5.59, 8.24, 2.98], "O52": [10.62, 2.73, 10.26], "O53": [3.95, 7.62, 4.88], "O54": [0.37, 1.1, 1.44], "O55": [0.27, 11.3, 4.45], "O56": [4.21, 1.91, 6.73], "O57": [7.97, 4.56, 0.73], "O58": [7.68, 6.02, 5.65], "O59": [5.67, 0.47, 2.84], "O60": [3.89, 11.07, 8.88], "O61": [7.95, 8.91, 4.85], "O62": [5.5, 5.18, 7.59], "O63": [4.57, 0.56, 11.78], "O64": [6.98, 10.54, 9.57], "O65": [6.76, 0.09, 5.89], "O66": [8.96, 8.67, 9.75], "O67": [10.04, 4.19, 3.05], "O68": [8.24, 6.74, 2.93], "O69": [0.88, 0.83, 9.75], "O70": [9.0, 8.17, 0.66], "O71": [8.63, 1.03, 7.84], "O72": [10.56, 8.61, 4.11], "O73": [3.9, 8.3, 0.52], "O74": [3.51, 2.04, 3.46], "O75": [5.0, 4.6, 11.41], "O76": [1.57, 5.28, 7.17], "O77": [6.25, 2.41, 9.78], "O78": [0.03, 8.04, 11.41], "O79": [7.87, 0.39, 11.73], "O80": [1.45, 2.37, 7.29], "O81": [3.27, 2.47, 9.64], "O82": [7.38, 6.99, 8.41], "O83": [0.79, 8.71, 8.48], "O84": [0.81, 2.84, 4.17], "O85": [2.38, 6.3, 11.37], "O86": [0.66, 8.92, 2.25], "O87": [4.34, 5.53, 1.93], "O88": [7.73, 10.12, 2.48], "O89": [8.55, 4.74, 9.77], "O90": [3.21, 2.45, 0.76], "O91": [10.98, 6.78, 9.23], "O92": [10.46, 10.18, 11.24], "O93": [8.55, 0.73, 3.67], "O94": [9.59, 10.79, 5.82], "O95": [1.53, 11.2, 7.26], "O96": [5.04, 7.38, 10.07], "O97": [10.53, 10.5, 2.21], "O98": [6.37, 6.52, 0.77], "O99": [2.69, 10.86, 2.4], "O100": [8.95, 1.99, 1.43], "O101": [11.03, 6.82, 1.89], "O102": [10.78, 6.1, 4.76], "O103": [10.59, 10.38, 8.38], "O104": [6.18, 2.34, 0.9], "O105": [5.63, 8.85, 7.11], "O106": [10.41, 2.08, 5.74], "O107": [6.72, 9.26, 11.9], "O108": [1.3, 8.08, 5.16], "O109": [3.8, 4.85, 5.26], "Ce110": [0.61, 10.91, 2.6]}}, "gap_in_hse06_ev": 5.37, "gap_in_r2scan_ev": 4.3, "levels": [{"charges": "+1/0", "above_valence_edge_in_hse06_ev": 0.93, "below_conduction_edge_in_hse06_ev": 4.43, "above_valence_edge_in_r2scan_ev": 0.2, "notes_on_hse06": ["Here a carrier lies mainly on the film's atoms beyond the defect's first neighbours at charge +1, in a trap that the film has anyway or that the defect made."]}, {"charges": "0/−1", "above_valence_edge_in_hse06_ev": 3.24, "below_conduction_edge_in_hse06_ev": 2.12, "above_valence_edge_in_r2scan_ev": 2.81}], "vertical_levels": [{"from_charge": "0", "to_charge": "−1", "above_valence_edge_in_hse06_ev": 4.55, "below_conduction_edge_in_hse06_ev": 0.81}, {"from_charge": "−1", "to_charge": "0", "above_valence_edge_in_hse06_ev": 1.94, "below_conduction_edge_in_hse06_ev": 3.43}], "states_in_hse06": [{"charge": "+1", "unpaired_electrons": 1, "carriers": "some trapped elsewhere in the film", "lowest_of_the_charges_tried_at_fermi_levels": "below 0.93 eV", "formation_energy_in_r2scan_ev": 1.22, "correction_included_in_hse06_ev": 0.06, "bonds_of_the_added_Ce": "O at 2.02, O at 2.07, O at 2.13, O at 2.28, O at 2.29 Å", "atoms_with_most_spin": [{"atom": "O103", "spin": 0.77, "from_the_added_atom_angstrom": 6.1, "bonds": "Hf at 2.14, La at 2.49, La at 2.62 Å"}, {"atom": "O83", "spin": 0.16, "from_the_added_atom_angstrom": 6.3, "bonds": "Hf at 2.05, La at 2.33, La at 2.54, La at 3.13 Å"}], "other_minima": [{"uncorrected_energy_over_this_in_hse06_ev": 0.46, "unpaired_electrons": 1}, {"uncorrected_energy_over_this_in_hse06_ev": 0.82, "unpaired_electrons": 1, "carriers": "on or beside the defect"}], "unpaired_electrons_tried_in_either_method": [1], "starts": {"HSE06": 3, "r²SCAN": 10}, "largest_force_ev_per_angstrom": 0.029, "relaxed_positions_of_atoms_that_moved_over_0.15_angstrom": {"Hf1": [10.78, 8.66, 1.06], "Hf13": [8.25, 10.32, 10.89], "La22": [8.0, 9.31, 7.45], "La23": [10.63, 2.19, 3.11], "La33": [10.98, 1.6, 8.3], "O41": [7.25, 2.58, 6.31], "O45": [0.82, 4.09, 1.23], "O54": [0.21, 1.27, 1.41], "O64": [6.85, 10.59, 9.47], "O65": [6.8, -0.06, 5.96], "O66": [8.9, 8.77, 9.64], "O70": [9.03, 7.69, 0.76], "O71": [8.8, 0.81, 7.9], "O81": [3.38, 2.42, 9.54], "O83": [0.63, 8.79, 8.53], "O92": [10.3, 10.06, 11.32], "O97": [10.38, 10.39, 2.18], "O99": [2.88, 10.84, 2.24], "O103": [10.83, 10.49, 8.48], "O107": [6.89, 9.26, 11.82], "Ce110": [0.61, 10.98, 2.46]}}, {"charge": "0", "unpaired_electrons": 0, "lowest_of_the_charges_tried_at_fermi_levels": "above 0.93 eV and below 3.24 eV", "formation_energy_in_r2scan_ev": 1.42, "bonds_of_the_added_Ce": "O at 2.02, O at 2.07, O at 2.13, O at 2.28, O at 2.30 Å", "unpaired_electrons_tried_in_either_method": [0], "starts": {"HSE06": 2, "r²SCAN": 8}, "largest_force_ev_per_angstrom": 0.025, "relaxed_positions_of_atoms_that_moved_over_0.15_angstrom": {"O54": [0.31, 1.23, 1.39], "O99": [2.94, 10.8, 2.27]}}, {"charge": "−1", "unpaired_electrons": 1, "carriers": "on or beside the defect", "lowest_of_the_charges_tried_at_fermi_levels": "above 3.24 eV", "formation_energy_in_r2scan_ev": 4.24, "correction_included_in_hse06_ev": 0.09, "bonds_of_the_added_Ce": "O at 2.18, O at 2.18, O at 2.22, O at 2.36, O at 2.43 Å", "atoms_with_most_spin": [{"atom": "Ce110", "spin": 0.99}], "unpaired_electrons_tried_in_either_method": [1], "starts": {"HSE06": 1, "r²SCAN": 8}, "largest_force_ev_per_angstrom": 0.045, "relaxed_positions_of_atoms_that_moved_over_0.15_angstrom": {"Hf2": [4.1, 0.91, 1.79], "O54": [0.18, 1.33, 1.32], "O55": [0.24, 11.31, 4.66], "O99": [3.1, 10.76, 2.25], "Ce110": [0.77, 11.0, 2.56]}}]}